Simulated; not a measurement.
{"formula": "BaMg4Ge2Si", "space_group": "P4/mmm", "property": "relaxed structure and formation energy", "method": {"name": "r²SCAN", "program": "dft", "known_error": "On alloys and other crystals with few anions or none in our tests, it missed measured formation enthalpies by 0.05 eV per atom and volumes by 1.5% on average. Its competing phases and elements may have used any of our builds. Put on one zero, their energies agreed within 0.13 meV per atom in nine of ten, but about one magnetic run in fifty ended in another state."}, "notes": ["A learned potential took the relaxation's first steps, and DFT finished it. No distortion of lower symmetry was looked for, except any that an order of spins or orbitals brings, so the crystal may be unstable against one.", "The hull is built from a list of measured and predicted phases of these elements, in the same method. Most of those were relaxed by a learned potential and then loosely by DFT, which in a few left the potential's cell as it was.", "The states at the Fermi level are averaged over about 0.1 eV.", "Our list of phases has no other structure of this formula, so none was compared."], "structure": {"cell": {"a": 4.62, "c": 8.719}, "sites": [["Ba", "1a", 0, 0, 0], ["Mg", "4i", 0, 0.5, 0.3203], ["Ge", "2h", 0.5, 0.5, 0.1484], ["Si", "1b", 0, 0, 0.5]], "relaxed_in": "r²SCAN", "before_relaxation": {"source": "a calculated one from the Open Quantum Materials Database", "space_group": "P4/mmm", "cell": {"a": 4.643, "c": 8.747}, "sites": [["Ba", "1a", 0, 0, 0], ["Mg", "4i", 0, 0.5, 0.3209], ["Ge", "2h", 0.5, 0.5, 0.1484], ["Si", "1b", 0, 0, 0.5]]}}, "values": {"formation_energy_eV_per_atom": -0.429, "energy_above_hull_meV_per_atom": 12, "cohesive_energy_eV_per_atom": 3.09, "band_gap_eV": 0.0, "states_at_fermi_level_per_eV_per_atom": 0.09, "unenhanced_sommerfeld_coefficient_mJ_per_K2_per_mol_of_atoms": 0.21, "density_g_per_cm3": 3.64, "volume_Å3_per_atom": 23.27, "magnetic_order": "none", "dimensions_of_bonding": 3, "is_polar": false, "nearest_neighbours_Å": {"Ge–Ge": 2.59, "Mg–Ge": 2.75, "Mg–Si": 2.79, "Ba–Ge": 3.51}, "neighbours": {"Ba": "8 Ge at 3.51 Å and 8 Mg at 3.62 Å", "Mg": "2 Ge at 2.75 Å, 2 Si at 2.79 Å, 5 Mg (1 at 3.13 and 4 at 3.27 Å) and 2 Ba at 3.62 Å", "Ge": "1 Ge at 2.59 Å, 4 Mg at 2.75 Å and 4 Ba at 3.51 Å", "Si": "8 Mg at 2.79 Å [cube]"}, "lowest_mixture_of_other_formulas": [{"formula": "BaMg4Ge3", "space_group": "P4/mmm", "share_of_atoms": 0.5, "formation_energy_eV_per_atom": -0.486, "structure_is_from": "the Materials Project"}, {"formula": "BaMg4GeSi2", "space_group": "P4/mmm", "share_of_atoms": 0.5, "formation_energy_eV_per_atom": -0.396, "structure_is_from": "our own calculations"}], "energy_above_that_mixture_meV_per_atom": 12}, "notes_on_the_results": {"notes": ["The formation energy is relative to bcc Ba, hcp Mg, diamond Ge and diamond Si.", "No moments survive from a start with parallel spins.", "It has no gap, as the valence and conduction bands overlap, by at least 0.45 eV."]}, "run_times": {"relaxation_and_ground_state": ["The learned potential PET-MAD, first guess at the structure, which DFT may not use (8 atoms): 15 s on 4 vCPUs (AMD EPYC).", "r²SCAN single point, 4 runs (8 atoms): from 9 s (192 k-points, light settings) to 12 s (486 k-points) on 4 vCPUs (AMD EPYC), summing to 41 s.", "r²SCAN relaxation (8 atoms, 192 k-points, 4 steps): 13 s on 4 vCPUs (AMD EPYC).", "r²SCAN single point with band energies, 3 runs (8 atoms, 216 k-points): from 9 s (bands at 7 k-points) to 25 s (bands at 126 k-points) on 4 vCPUs (AMD EPYC), summing to 44 s.", "r²SCAN single point with band energies (8 atoms, 216 k-points, bands at 365 k-points): 11 s on 16 vCPUs (AMD EPYC).", "Together these used 10 vCPU-minutes."]}}